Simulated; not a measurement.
{"formula": "LiPm2FeO6", "space_group": "R-3", "property": "refractive index and optical absorption", "method": {"name": "r²SCAN+U by independent particles, moved to HSE06's gap, without excitons, local fields, phonons or spin–orbit coupling", "program": "our DFT code", "known_error": "We have no test on magnets or with 4f electrons held in the core, and in our tests on 54 other crystals with direct gaps over 1.2 eV, it missed the refractive index measured below the gap by 3% on average."}, "notes": ["In a magnet one shift for all transitions is crude, and those within an ion's own shell, which colour many such crystals, are missing. The 4f electrons of Pm are held in the core, so every transition from or to them is missing, and the real crystal can absorb light below these onsets.", "The onsets share the error of HSE06's gap. In our tests on 44 magnetic insulators of 3d metals, HSE06 missed the measured gap, mostly an edge of absorption, by 0.7 eV on average, and was usually too wide.", "The remaining notes are on the crystal's structure and ground state.", "Pm is calculated as trivalent, with its 4f electrons held in the core, so their moment and levels are left out. Its PAW file is pslibrary's, regenerated with an added f projector that was set by agreement with VASP.", "In our tests on oxides, the gap in r²SCAN with a U missed measured ones by 0.5 eV on average, and was about as often too wide as too narrow.", "r²SCAN+U can choose the wrong magnetic order, or give one to a crystal that really has none."], "caution": "Some of these results are doubtful; see the notes after them.", "values": {"refractive_index_at_long_wavelengths": 2.49, "electronic_permittivity": 6.22, "refractive_index_at_589_nm": 2.74, "refractive_index_at_589_nm_by_polarisation": {"across c": 2.74, "along c": 2.73}, "birefringence_at_long_wavelengths": 0.027, "birefringence_at_589_nm": 0.018, "abbe_number": null, "onset_of_direct_absorption_at_1_per_μm_eV": 2.82, "onset_above_band_gap_eV": 0.17, "onset_of_direct_absorption_at_10_per_μm_eV": 3.0, "direct_absorption_at_589_nm_per_μm": 0, "efficiency_of_an_ideal_solar_cell_0.5_μm_thick_by_direct_absorption_percent": 6.7}, "structure": {"cell": {"a": 5.421, "c": 12.729}, "sites": [["Li", "3a", 0, 0, 0], ["Pm", "6c", 0, 0, 0.2501], ["Fe", "3b", 0, 0, 0.5], ["O", "18f", 0.0188, 0.443, 0.2486]], "relaxed_in": "r²SCAN+U (U = 2.5 eV on Fe)", "starting_structure": "a guess, made by putting other elements into another crystal's structure, and relaxing or resizing it with learned potentials"}, "ground_state": {"method": "r²SCAN+U", "program": "our DFT code", "energy_above_hull_meV_per_atom": 0, "magnetic_order_without_4f_moments": "antiferromagnetic"}, "notes_on_the_results": {"notes": ["Every transition is moved up by 0.88 eV, which makes the least direct gap 2.73 eV, as in HSE06. The band gap in HSE06 is 2.65 eV, and without phonons nothing is absorbed between the two.", "The transition across r²SCAN+U's least direct gap is weak: its Kane energy 2|p|²/m is 0.09 eV, as a mean over polarisations (0.14 across c and 0.00 along c). No transition at that point up to 3.0 eV higher has a mean Kane energy of 1 eV.", "Some polarisation reaches 1 per μm at 2.75 eV, and at 2.94 eV all of them do, a spread of 0.19 eV. By axis, it is first reached at 2.79 eV across c and 2.87 eV along c.", "Up to 10 eV, the mean ε₂, smoothed by 0.1 eV, has peaks of 9.6 at 3.4 eV and 5.2 at 5.0 eV.", "The mean index rises by 0.2848 from 656 to 486 nm, for an Abbe number of 6.1, which doesn't count, since the crystal absorbs at or near those wavelengths.", "Sunlight (AM1.5G) offers 4.5 mA/cm² above the band gap of 2.65 eV, of which a film 500 nm thick on a mirror, with no reflection at its front, absorbs 3.1 by direct transitions. With only the radiative loss of a perfect absorber with that gap, a film's efficiency would be 6.7%.", "The order of its spins splits polarisations that the given structure makes alike, so the spread of the onsets is unsure, and the birefringence may owe something to that order."]}, "run_times": {"this_property": ["Our DFT code, HSE06 single point with band energies (20 atoms, 32 k-points, bands at 1 k-point, spin-polarised): 8.6 min on 16 vCPUs (Intel Xeon).", "Our DFT code, r²SCAN+U single point with independent-particle optics (20 atoms, 216 k-points, 159 bands, k·p interpolation between the k-points, spin-polarised): 3.2 min on 16 vCPUs (Intel Xeon).", "Our DFT code, r²SCAN+U single point with independent-particle optics (20 atoms, 216 k-points, 1 k-point for the optics, 57 empty bands, spin-polarised): 67 s on 16 vCPUs (Intel Xeon).", "Together these used 3.4 vCPU-hours."]}}